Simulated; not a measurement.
{"formula": "La3MoO7", "space_group": "P2_12_12_1", "property": "vacancy", "of": {"defect": "Mo vacancy", "charge": 0}, "method": {"name": "r²SCAN+U (U = 2.7 eV on Mo) supercell, relaxed in a fixed cell", "program": "dft", "known_error": ""}, "notes": ["Only the neutral defect was calculated, though in a crystal with a gap a charged one may cost less.", "The remaining notes are on the crystal's structure and ground state.", "The gap in r²SCAN+U may be too narrow, but a U on Mo or W can also open a gap in a crystal that is really a metal.", "r²SCAN+U can choose the wrong magnetic order, or give one to a crystal that really has none.", "A U can give moments to a compound with one d electron that really has none, as it does the metal SrVO₃, and VO₂, whose ions really pair."], "structure": {"cell": {"a": 7.653, "b": 7.739, "c": 11.097}, "sites": [["La", "4a", 0.0293, 0.0093, 0.2462], ["La", "4a", 0.1918, 0.2537, 0.5198], ["La", "4a", 0.2014, 0.2446, 0.9655], ["Mo", "4a", 0.0028, 0.499, 0.7499], ["O", "4a", 0.0103, 0.7618, 0.3813], ["O", "4a", 0.0392, 0.7479, 0.118], ["O", "4a", 0.0757, 0.2555, 0.742], ["O", "4a", 0.1277, 0.5532, 0.6112], ["O", "4a", 0.1747, 0.9652, 0.6291], ["O", "4a", 0.1927, 0.5313, 0.8692], ["O", "4a", 0.2113, 0.9625, 0.8709]], "relaxed_in": "r²SCAN+U (U = 2.7 eV on Mo)", "starting_structure": "a calculated one from the Materials Project"}, "values": {"formation_energy_with_its_atom_put_in_its_element_eV": null, "element_as": null, "change_of_net_moment_muB": null}, "ground_state": {"method": "r²SCAN+U", "program": "dft", "energy_above_hull_meV_per_atom": 0, "magnetic_order": "antiferromagnetic"}, "notes_on_the_results": {"notes": ["Its energy isn't settled. With the atom put back, the supercell doesn't return to the crystal's state, but stays 0.53 eV above it. In a supercell of 88 atoms that repeats every 10.9 Å, the calculation gave 5.37 eV for the vacancy, against Mo's fitted energy. Relaxed again without the vacancy, the supercell stays 0.53 eV above the undistorted crystal, so the vacancy is set against the undistorted one, with only 0.05 eV taken off for that. A lone vacancy's energy in this crystal may be very different, so nothing here counts as a value. A learned potential (PET-OMat) gave DFT its first guess. Five further starting structures for DFT had a new bond or two between the vacancy's anions, or one anion moved into the empty site. Those gave no clearly lower form."]}, "run_times": {"this_property": ["The learned potential PET-OMat, relaxations of a supercell with a vacancy (87 atoms, 1 defect position): 2.2 min on 16 vCPUs (AMD EPYC).", "r²SCAN+U relaxation in a fixed cell, 21 runs (4 k-points, spin-polarised): from 2.0 min (87 atoms, 9 steps) to 7.3 min (87 atoms, 23 steps) on 16 vCPUs, summing to 1.7 h.", "r²SCAN+U single point, 5 runs (spin-polarised): from 17 s (44 atoms, 8 k-points) to 3.3 min (88 atoms, 16 k-points) on 16 vCPUs (AMD EPYC), summing to 8.6 min.", "Together these used 30 vCPU-hours.", "Its runs, timed or not, include those on the perfect crystal, but not any shared ones behind its element's energy."]}}